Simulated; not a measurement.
{"formula": "YNiGe3", "space_group": "Cmmm", "property": "vacancy", "of": {"defect": "Ni vacancy", "charge": 0}, "method": {"name": "r²SCAN supercell, relaxed in a fixed cell", "program": "dft", "known_error": "In 25 pure metals the vacancy's energy was 0.3 eV from the measured one on average and up to 1.1 eV off; no alloy or metallic compound was checked, and of magnetic compounds only two oxides, whose O vacancies were 0.3 and 0.9 eV too high."}, "notes": ["It is in a supercell of 90 atoms that repeats every 12.2 Å.", "In the compound the chemical potential of Ni is at most its element's, and wherever it is lower, the vacancy costs less by as much."], "structure": {"cell": {"a": 4.073, "b": 21.48, "c": 4.082}, "sites": [["Y", "4i", 0, 0.1685, 0], ["Ni", "4j", 0, 0.39, 0.5], ["Ge", "4i", 0, 0.4428, 0], ["Ge", "4j", 0, 0.0574, 0.5], ["Ge", "4j", 0, 0.2837, 0.5]], "relaxed_in": "r²SCAN", "starting_structure": "a calculated one from the Materials Project"}, "values": {"formation_energy_with_its_atom_put_in_its_element_eV": 1.02, "the_same_with_no_atom_moved_eV": 1.46, "element_as": "ferromagnetic fcc Ni (space group Fm-3m)", "change_of_net_moment_muB": 0.0}, "ground_state": {"method": "r²SCAN", "program": "dft", "energy_above_hull_meV_per_atom": 0, "magnetic_order": "none"}, "notes_on_the_results": {"notes": ["Relaxing moves the nearest atoms: 5 Ge by 0.17 Å inwards.", "A learned potential (PET-OMat) gave DFT its first guess, and found no other low minimum by pushing the atoms around this vacancy."]}, "run_times": {"this_property": ["The learned potential PET-OMat, relaxations of a supercell with a vacancy (89 atoms, 1 defect position): 44 s on 16 vCPUs (AMD EPYC).", "r²SCAN relaxation in a fixed cell, 2 runs (3×3×3 k-mesh): 69 s (89 atoms, 4 steps) and 2.6 min (90 atoms, 5 steps) on 16 vCPUs.", "r²SCAN single point, 3 runs (89 atoms): from 1.8 min (3×3×3 k-mesh, spin-polarised) to 5.8 min (90 k-points) on 16 vCPUs, summing to 9.5 min.", "r²SCAN single point, 3 runs: from 17 s (10 atoms, 243 k-points) to 3.8 min (89 atoms, 3×3×3 k-mesh) on 4 vCPUs, summing to 4.4 min.", "Together these used 4.0 vCPU-hours.", "Its runs, timed or not, include those on the perfect crystal, but not any shared ones behind its element's energy."]}}